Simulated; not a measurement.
{"material": "amorphous SiO₂/largely crystalline HfO₂ with an oxide layer of 50% Ga and 50% Gd", "family": "dipole layers between amorphous silica and largely crystalline hafnia", "design": {"dopant": "Ga", "codopant": "Gd", "share": 50}, "added_cations_1e14_per_cm2": {"Ga": 3.63, "Gd": 3.63}, "method": "Learned potentials made this structure. NEP89 quenched the two films, and PET-MAD relaxed them, and then, with every mass set to 25 u, melted the middle of the stack at 5000 K, held it at 3200 K for 4.5 ps, cooled it to 1400 K in 9 ps and then to 100 K, and relaxed it. r²SCAN in VASP at 420 eV (PAW, Γ point, dipole correction) then relaxed it for up to 12 steps, towards 0.12 eV/Å. Atoms tagged 0 stayed where the potentials put them, and those tagged 2 moved as one body. A threshold shift is the vacuum step of a blank, which is the same stack with a layer of HfO₂, less this stack's. The learned potential is poor for open 4f shells, so it melted Y in place of Gd, and only the DFT relaxation tells the two apart. There Gd is trivalent, with its 4f electrons held in the core, so their levels are left out of the gap. Our DFT code has no PAW file of Eu, Gd or Yb with 4f in the core, so VASP calculated these cells. The undoped ones are our DFT code's.", "check_against_measurements": "This method missed its check: for six elements, differences between mean shifts were 0.32 V off, where 0.25 was allowed and predicting no change gives 0.44. That supports a large change's direction, and not its size. The other quantities are unchecked. No measured shift was compared for Ga. Measured with Gd alone, in other stacks: about −0.35 V from a cap of unknown dose, though +0.11 V without the gate's silicon overlayer (Caraveo-Frescas et al., Applied Physics Letters, 2012).", "limits": "There is no silicon channel, gate metal or fixed charge, and the layer was put at the interface by hand. The potentials have no explicit long-range electrostatics. PET-MAD's energies favour large dipoles more than r²SCAN's do, so it probably exaggerates differences between layers. The slab's free faces can set its gap. The melt's height is fixed by an assumed volume for each oxide, which the added thickness mostly repeats.", "note": "This is one small glass. Its step scatters from glass to glass by 0.6 to 1.2 V, depending on the layer, so only the mean of many is a prediction. A state's shares are of its weight inside VASP's PAW spheres, and another division would give other shares.", "zero_of_the_shifts": "The blank only adds HfO₂ to HfO₂, which should shift nothing, yet its vacuum step lies 0.26 ± 0.05 V from that of the stack with no layer, for an unknown cause. So the zero of these shifts is unsure by about that much, and those from the blank were mostly more negative than the measured ones. This layer's mean shift is negative from the blank and positive from the stack with no layer, so the calculation doesn't show which way it moves a threshold.", "threshold_shift_of_all_cells_V": {"mean": -0.247, "standard_error": 0.072, "cells": 127, "mean_from_the_stack_with_no_layer": 0.017}, "r2SCAN": {"vacuum_step_hafnia_less_silica_eV": -2.463, "slab_gap_eV": 3.306, "highest_filled_state_shares": {"Si": 0.01, "O": 0.94, "Hf": 0.0, "Gd": 0.05, "Ga": 0.01}, "lowest_empty_state_shares": {"Si": 0.0, "O": 0.14, "Hf": 0.86, "Gd": 0.0, "Ga": 0.0}, "threshold_shift_V": 0.63, "largest_force_left_eV_per_angstrom": 0.063, "dopants": {"Ga": {"effective_coordination_number": 4.0, "oxygen_bond_angstrom": 1.857, "share_of_its_oxygens_on_Si": 0.5, "share_of_its_oxygens_on_Hf": 0.43}, "Gd": {"effective_coordination_number": 4.78, "oxygen_bond_angstrom": 2.247, "share_of_its_oxygens_on_Si": 0.65, "share_of_its_oxygens_on_Hf": 0.35}}, "Si_O_Si_bridges": 38, "oxygens_on_one_Si": 20, "O_O_bonds": 0}, "structure_from_the_learned_potentials": {"cell_angstrom": [10.5, 10.5, 29.0], "elements": "Si O O O O Si O Si O O O O O O O O Si O O O O Si Si O Si Si Si Si O O O O O O O O O Si O O O Si Si O O O Si O Si Si Si Si O O Si O O O O O O O Si Si O O Si Si O Si O O Hf O O O Hf O O Hf O Hf Hf Hf O O O Hf Hf Hf O O O O O O O O O O O Hf O Hf Hf O O O Hf Hf O Hf O Hf O O O O O Hf Hf O O O O O Hf O O O O Hf Hf O Hf O O O O O O O Hf Hf O Gd Ga Gd Gd Gd O O O O O O O Ga O O Ga O Ga O", "tags": "11111001100110100000000001110111011111111100100110011011011010110000000121211111112121121212121212212222112111111121222221222111221221112222122211111111111111111111", "positions_angstrom": [[9.372, 9.593, 11.875], [4.184, 5.274, 10.458], [10.019, 0.582, 11.728], [4.158, 5.222, 13.959], [3.97, 10.494, 10.355], [8.188, 0.898, 6.829], [1.486, 5.811, 5.18], [4.088, 1.164, 11.498], [8.386, 9.902, 13.213], [5.612, 6.841, 7.177], [10.018, 4.666, 8.439], [8.23, 2.289, 10.843], [4.561, 7.698, 13.942], [2.063, 1.444, 7.8], [8.62, 9.234, 10.485], [3.98, 1.221, 5.851], [5.26, 0.381, 6.422], [0.76, 6.857, 7.495], [5.217, 0.581, 8.023], [10.128, 4.132, 5.933], [8.543, 2.496, 7.156], [6.962, 6.324, 7.975], [1.515, 7.2, 6.089], [6.756, 0.891, 6.017], [4.861, 9.972, 9.131], [3.356, 6.631, 13.681], [9.805, 1.872, 10.78], [4.629, 0.769, 16.811], [9.312, 0.175, 5.855], [6.364, 4.028, 11.457], [6.134, 6.552, 11.764], [2.877, 6.989, 12.02], [3.102, 7.544, 6.303], [6.68, 5.153, 14.754], [8.359, 6.401, 16.539], [2.998, 2.36, 11.266], [6.229, 9.395, 9.734], [1.779, 3.08, 12.105], [1.484, 10.358, 9.995], [10.259, 1.637, 9.236], [6.511, 5.54, 9.311], [8.151, 5.797, 14.985], [1.259, 4.335, 5.893], [4.125, 8.691, 8.438], [1.686, 5.849, 9.727], [7.865, 5.227, 7.11], [2.407, 1.551, 6.17], [10.498, 8.503, 12.11], [9.748, 7.284, 16.74], [0.943, 5.465, 8.316], [9.067, 4.085, 7.188], [7.719, 9.171, 9.162], [7.2, 2.639, 16.159], [0.387, 9.993, 7.719], [6.904, 2.544, 11.757], [3.591, 0.387, 12.802], [1.448, 0.438, 5.474], [7.234, 2.292, 13.321], [7.677, 7.173, 14.125], [7.754, 7.709, 8.408], [0.32, 2.963, 11.405], [8.077, 10.421, 8.174], [5.796, 5.365, 10.748], [2.713, 5.682, 10.978], [0.643, 8.482, 5.537], [5.111, 9.277, 6.098], [0.287, 9.986, 6.096], [4.492, 8.036, 6.981], [2.027, 2.975, 5.436], [0.948, 0.635, 8.72], [1.867, 4.512, 7.397], [2.088, 4.655, 12.03], [8.396, 9.7, 22.281], [9.42, 4.951, 14.642], [4.516, 9.694, 23.768], [5.509, 4.011, 17.712], [9.906, 1.109, 19.709], [6.124, 9.748, 19.758], [9.793, 1.764, 15.086], [2.135, 6.432, 18.543], [1.354, 9.182, 16.575], [4.942, 7.898, 19.66], [0.562, 0.939, 23.378], [2.436, 9.682, 18.06], [7.281, 0.952, 21.998], [8.626, 6.33, 20.058], [8.924, 9.666, 20.039], [5.813, 0.946, 23.392], [7.987, 1.334, 14.885], [3.154, 6.185, 22.287], [6.609, 7.836, 18.248], [1.707, 9.687, 23.806], [5.826, 5.97, 19.718], [4.516, 6.188, 23.769], [1.077, 0.651, 18.68], [1.708, 6.184, 23.806], [0.23, 3.734, 17.784], [6.961, 6.2, 23.82], [1.711, 2.685, 23.805], [2.019, 2.331, 16.395], [4.566, 4.444, 21.804], [0.564, 7.937, 23.383], [4.562, 0.942, 21.806], [0.563, 4.437, 23.382], [1.922, 2.641, 18.38], [3.547, 9.719, 20.071], [4.519, 2.696, 23.761], [9.897, 8.008, 15.282], [7.232, 2.76, 18.206], [10.049, 7.84, 19.788], [3.414, 6.231, 20.179], [4.862, 0.879, 19.796], [3.642, 1.177, 18.121], [9.884, 4.351, 19.563], [9.809, 0.951, 21.794], [3.366, 2.659, 20.132], [9.813, 7.945, 21.799], [4.566, 7.936, 21.809], [9.766, 9.7, 23.753], [5.813, 4.447, 23.394], [8.399, 6.2, 22.287], [5.998, 0.697, 17.707], [7.284, 7.948, 22.002], [6.962, 2.698, 23.814], [6.959, 9.698, 23.811], [8.518, 1.034, 18.204], [4.557, 4.336, 19.564], [8.157, 4.524, 18.337], [2.035, 0.937, 21.99], [9.767, 6.195, 23.76], [8.586, 2.709, 20.108], [8.397, 2.701, 22.283], [3.152, 9.688, 22.289], [0.614, 2.766, 20.032], [7.536, 9.692, 18.171], [0.618, 5.982, 19.816], [9.811, 4.448, 21.798], [2.039, 7.935, 21.997], [7.284, 4.454, 22.003], [2.035, 4.436, 21.992], [2.914, 4.54, 18.266], [9.769, 2.696, 23.754], [5.815, 7.944, 23.396], [3.152, 2.688, 22.284], [1.563, 9.7, 13.838], [5.204, 3.834, 15.555], [8.321, 8.796, 14.625], [2.005, 9.272, 11.728], [0.394, 3.527, 15.443], [2.553, 0.866, 14.699], [3.624, 7.826, 18.141], [1.33, 8.342, 19.193], [7.692, 9.933, 15.945], [0.562, 6.491, 17.144], [2.046, 6.789, 14.596], [1.728, 2.679, 13.67], [5.635, 1.598, 11.388], [5.926, 6.528, 13.548], [9.242, 8.315, 17.913], [5.918, 2.619, 19.766], [1.241, 8.368, 14.961], [3.824, 9.966, 16.384], [7.328, 6.156, 18.653], [4.654, 1.726, 15.53]]}, "structure_after_r2SCAN": {"cell_angstrom": [10.5, 10.5, 29.0], "elements": "Si O O O O Si O Si O O O O O O O O Si O O O O Si Si O Si Si Si Si O O O O O O O O O Si O O O Si Si O O O Si O Si Si Si Si O O Si O O O O O O O Si Si O O Si Si O Si O O Hf O O O Hf O O Hf O Hf Hf Hf O O O Hf Hf Hf O O O O O O O O O O O Hf O Hf Hf O O O Hf Hf O Hf O Hf O O O O O Hf Hf O O O O O Hf O O O O Hf Hf O Hf O O O O O O O Hf Hf O Gd Ga Gd Gd Gd O O O O O O O Ga O O Ga O Ga O", "tags": "11111001100110100000000001110111011111111100100110011011011010110000000121211111112121121212121212212222112111111121222221222111221221112222122211111111111111111111", "positions_angstrom": [[9.394, 9.667, 11.816], [4.18, 5.253, 10.4], [9.926, 0.689, 11.66], [4.167, 5.178, 13.892], [3.964, 10.504, 10.337], [8.188, 0.898, 6.829], [1.486, 5.811, 5.18], [4.135, 1.214, 11.432], [8.409, 9.978, 13.171], [5.612, 6.841, 7.177], [10.018, 4.666, 8.439], [8.231, 2.453, 10.74], [4.554, 7.68, 13.946], [2.063, 1.444, 7.8], [8.617, 9.23, 10.473], [3.98, 1.221, 5.851], [5.26, 0.381, 6.422], [0.76, 6.857, 7.495], [5.217, 0.581, 8.023], [10.128, 4.132, 5.933], [8.543, 2.496, 7.156], [6.962, 6.324, 7.975], [1.515, 7.2, 6.089], [6.756, 0.891, 6.017], [4.861, 9.972, 9.131], [3.378, 6.586, 13.653], [9.784, 1.963, 10.688], [4.749, 0.71, 16.702], [9.312, 0.175, 5.855], [6.356, 4.125, 11.522], [6.055, 6.653, 11.677], [2.914, 6.948, 12.002], [3.102, 7.544, 6.303], [6.727, 5.164, 14.623], [8.41, 6.393, 16.389], [3.001, 2.36, 11.182], [6.226, 9.396, 9.738], [1.786, 3.068, 12.019], [1.462, 10.404, 10.02], [10.249, 1.659, 9.168], [6.523, 5.522, 9.298], [8.198, 5.81, 14.821], [1.259, 4.335, 5.893], [4.125, 8.691, 8.438], [1.68, 5.848, 9.729], [7.865, 5.227, 7.11], [2.407, 1.551, 6.17], [10.535, 8.6, 12.076], [9.787, 7.281, 16.602], [0.943, 5.465, 8.316], [9.067, 4.085, 7.188], [7.716, 9.17, 9.152], [7.275, 2.608, 16.042], [0.387, 9.993, 7.719], [6.911, 2.625, 11.677], [3.746, 0.469, 12.781], [1.448, 0.438, 5.474], [7.234, 2.289, 13.228], [7.722, 7.2, 13.99], [7.754, 7.709, 8.408], [0.337, 3.023, 11.304], [8.077, 10.421, 8.174], [5.78, 5.404, 10.716], [2.726, 5.656, 10.952], [0.643, 8.482, 5.537], [5.111, 9.277, 6.098], [0.287, 9.986, 6.096], [4.492, 8.036, 6.981], [2.027, 2.975, 5.436], [0.948, 0.635, 8.72], [1.867, 4.512, 7.397], [2.117, 4.64, 12.022], [8.482, 9.681, 22.102], [9.48, 4.998, 14.454], [4.601, 9.674, 23.589], [5.592, 3.972, 17.593], [9.995, 1.097, 19.546], [6.18, 9.724, 19.618], [9.83, 1.776, 14.98], [2.202, 6.399, 18.411], [1.435, 9.335, 16.396], [5.006, 7.883, 19.49], [0.648, 0.92, 23.2], [2.516, 9.667, 17.929], [7.367, 0.932, 21.819], [8.694, 6.316, 19.901], [9.002, 9.65, 19.894], [5.899, 0.927, 23.213], [8.041, 1.312, 14.745], [3.239, 6.165, 22.108], [6.677, 7.831, 18.118], [1.792, 9.667, 23.627], [5.881, 5.954, 19.551], [4.602, 6.169, 23.59], [1.179, 0.66, 18.547], [1.794, 6.164, 23.627], [0.318, 3.749, 17.652], [7.047, 6.181, 23.641], [1.797, 2.666, 23.626], [2.141, 2.403, 16.275], [4.652, 4.424, 21.625], [0.65, 7.918, 23.204], [4.648, 0.922, 21.628], [0.649, 4.417, 23.203], [2.003, 2.639, 18.242], [3.618, 9.706, 19.91], [4.605, 2.676, 23.582], [9.946, 8.043, 15.17], [7.306, 2.729, 18.07], [10.122, 7.816, 19.622], [3.48, 6.219, 20.029], [4.94, 0.87, 19.632], [3.723, 1.168, 17.969], [9.956, 4.337, 19.406], [9.894, 0.932, 21.616], [3.44, 2.642, 19.974], [9.899, 7.926, 21.62], [4.652, 7.917, 21.63], [9.852, 9.681, 23.574], [5.898, 4.427, 23.215], [8.485, 6.18, 22.108], [6.094, 0.718, 17.638], [7.37, 7.929, 21.823], [7.048, 2.678, 23.635], [7.044, 9.678, 23.632], [8.603, 1.012, 18.076], [4.642, 4.313, 19.41], [8.227, 4.496, 18.197], [2.121, 0.917, 21.812], [9.853, 6.175, 23.581], [8.67, 2.691, 19.949], [8.483, 2.681, 22.104], [3.238, 9.668, 22.11], [0.679, 2.76, 19.875], [7.614, 9.687, 18.055], [0.679, 5.972, 19.665], [9.896, 4.429, 21.619], [2.125, 7.916, 21.818], [7.369, 4.434, 21.824], [2.121, 4.417, 21.813], [3.003, 4.53, 18.14], [9.855, 2.677, 23.576], [5.9, 7.924, 23.217], [3.237, 2.669, 22.105], [1.728, 9.625, 13.713], [5.247, 3.78, 15.414], [8.351, 8.817, 14.536], [2.124, 9.204, 11.63], [0.463, 3.564, 15.284], [2.618, 0.832, 14.636], [3.671, 7.78, 17.999], [1.392, 8.328, 19.019], [7.734, 9.944, 15.872], [0.616, 6.523, 17.023], [2.061, 6.72, 14.57], [1.738, 2.61, 13.564], [5.66, 1.694, 11.22], [5.942, 6.57, 13.468], [9.288, 8.306, 17.78], [5.992, 2.6, 19.641], [1.303, 8.348, 14.865], [3.998, 9.856, 16.36], [7.392, 6.135, 18.489], [4.776, 1.626, 15.401]]}, "run_times": ["melt and quench of 2 cells with the learned potential PET-MAD, 64 runs (164 atoms): 2,057 to 6,006 s each on 4 vCPUs (AMD EPYC, Intel Xeon).", "r²SCAN relaxation in VASP, 128 runs (164 atoms): 803 to 10,857 s each on 16 vCPUs (AMD EPYC, Intel Xeon).", "HSE06 single point in VASP, 4 runs (164 atoms): 1,574 to 2,315 s each on 16 vCPUs (AMD EPYC, Intel Xeon)."]}